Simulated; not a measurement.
{"formula": "NiRhB", "space_group": "Fdd2", "property": "plasma frequency and Fermi velocity", "method": {"name": "r²SCAN", "program": "The DFT code and BoltzTraP2 26.3.1", "known_error": "In our tests on 28 metals, its plasma frequencies missed the measured ones by 13% in the median and were mostly too high, most of all in the magnets Fe and FeSn, at 1.7 and 2.6 times the measured."}, "notes": ["BoltzTraP2 interpolated the bands from 264 irreducible k-points. The sums over the Fermi surface are at 300 K, without spin–orbit coupling. The plasma frequency is Drude's, unscreened. All electrons are taken to have one mean free path λ, which isn't calculated. Correlations that make electrons heavier are left out."], "values": {"plasma_frequency_eV": 3.42, "rms_fermi_velocity_1e5_m_per_s": 3.17, "resistivity_times_mean_free_path_1e-16_ohm_m2": 14.1, "lowest_plasma_frequency_eV": 3.01, "highest_plasma_frequency_eV": 3.76, "resistivity_times_mean_free_path_along_best_axis_1e-16_ohm_m2": 11.8, "resistivity_times_mean_free_path_along_worst_axis_1e-16_ohm_m2": 18.6}, "structure": {"cell": {"a": 8.318, "b": 9.635, "c": 6.463}, "sites": [["Ni", "16b", 0.0732, 0.1156, 0], ["Rh", "16b", 0.0322, 0.1336, 0.4336], ["B", "16b", 0.0425, 0.2218, 0.7174]], "relaxed_in": "r²SCAN", "starting_structure": "a calculated one from the Alexandria database"}, "ground_state": {"method": "r²SCAN", "program": "dft", "energy_above_hull_meV_per_atom": 59, "magnetic_order": "none"}, "notes_on_the_results": {"notes": ["The plasma frequency is 3.76 eV along a, 3.46 along c and 3.01 along b, with a root mean square of 3.42. On their own k-mesh, these sums have 0.48 states per eV and atom at the Fermi level.", "The resistivity times λ is 11.8 × 10⁻¹⁶ Ω m² along a, 13.6 along c and 18.6 along b, with a harmonic mean of 14.1.", "The remaining notes are on the crystal's structure and ground state.", "Another structure of this formula, one from Alexandria in space group C2/m, lies 17 meV per atom below the crystal."]}, "run_times": {"this_property": ["r²SCAN single point with band energies, 3 runs (12 atoms, 360 k-points): from 21 s (bands at 106 k-points) to 35 s (bands at 264 k-points) on 16 vCPUs (Intel Xeon), summing to 89 s.", "BoltzTraP2, band interpolation and Boltzmann transport, 2 runs (12 atoms, 7 bands): 3 s (106 irreducible k-points) and 3 s (264 irreducible k-points) on 4 vCPUs (AMD EPYC).", "Together these used 24 vCPU-minutes."]}}